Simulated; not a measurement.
{"material": "amorphous SiO₂/largely crystalline HfO₂ with an oxide layer of 75% V and 25% Be", "family": "dipole layers between amorphous silica and largely crystalline hafnia", "design": {"dopant": "Be", "codopant": "V", "share": 75}, "added_cations_1e14_per_cm2": {"Be": 1.81, "V": 5.44}, "method": "Learned potentials made this structure. NEP89 quenched the two films, and PET-MAD relaxed them, and then, with every mass set to 25 u, melted the middle of the stack at 5000 K, held it at 3200 K for 4.5 ps, cooled it to 1400 K in 9 ps and then to 100 K, and relaxed it. r²SCAN at 500 eV (PAW, Γ point, dipole correction) then relaxed it for up to 12 steps, towards 0.12 eV/Å. Atoms tagged 0 stayed where the potentials put them, and those tagged 2 moved as one body. The undoped stacks' and crystalline oxides' values were calculated beforehand in the DFT code, with the same PAW files. A threshold shift is the vacuum step of a blank, which is the same stack with a layer of HfO₂, less this stack's.", "check_against_measurements": "This method missed its check: for six elements, differences between mean shifts were 0.32 V off, where 0.25 was allowed and predicting no change gives 0.44. That supports a large change's direction, and not its size. The other quantities are unchecked. No measured shift was compared for Be. No measured shift was compared for V.", "limits": "There is no silicon channel, gate metal or fixed charge, and the layer was put at the interface by hand. The potentials have no explicit long-range electrostatics. PET-MAD's energies favour large dipoles more than r²SCAN's do, so it probably exaggerates differences between layers. The slab's free faces can set its gap. The melt's height is fixed by an assumed volume for each oxide, which the added thickness mostly repeats.", "note": "This is one small glass. Its step scatters from glass to glass by 0.6 to 1.2 V, depending on the layer, so only the mean of many is a prediction. A state's shares are as the DFT code divides it among the atoms, and another division would give other shares.", "zero_of_the_shifts": "The blank only adds HfO₂ to HfO₂, which should shift nothing, yet its vacuum step lies 0.26 ± 0.05 V from that of the stack with no layer, for an unknown cause. So the zero of these shifts is unsure by about that much, and those from the blank were mostly more negative than the measured ones.", "threshold_shift_of_all_cells_V": {"mean": 0.0, "standard_error": 0.072, "cells": 127, "mean_from_the_stack_with_no_layer": 0.265}, "r2SCAN": {"vacuum_step_hafnia_less_silica_eV": -0.198, "slab_gap_eV": 2.163, "highest_filled_state_shares": {"O": 0.95, "Si": 0.0, "Hf": 0.04, "V": 0.0, "Be": 0.0}, "lowest_empty_state_shares": {"O": 0.26, "Si": 0.0, "Hf": 0.0, "V": 0.74, "Be": 0.0}, "threshold_shift_V": -1.171, "largest_force_left_eV_per_angstrom": 0.109, "dopants": {"Be": {"effective_coordination_number": 2.85, "oxygen_bond_angstrom": 1.569, "share_of_its_oxygens_on_Si": 1.0, "share_of_its_oxygens_on_Hf": 0.0}, "V": {"effective_coordination_number": 3.55, "oxygen_bond_angstrom": 1.699, "share_of_its_oxygens_on_Si": 0.25, "share_of_its_oxygens_on_Hf": 0.4}}, "Si_O_Si_bridges": 42, "oxygens_on_one_Si": 11, "O_O_bonds": 0}, "structure_from_the_learned_potentials": {"cell_angstrom": [10.5, 10.5, 29.0], "elements": "O O Si O O O O Si Si O O Si O O O Si O O Si Si Si O O Si O O O Si O O Si Si O O O O O Si Si O O O Si Si O O Si O O Si O O O O O O O O O Si O Si Si O O O O Si Si O O Si Hf O O O Hf Hf O O O Hf O Hf O Hf Hf O O Hf Hf O O O O Hf O O O O Hf Hf O Hf Hf O O O O O O O O O Hf Hf Hf Hf O O O O O Hf O O Hf O O O O Hf O O O Hf Hf O O O Hf O O O O O V O O O O V O O Be O V V Be O O O O V O O V O O", "tags": "1000101110101100011011011111001100111011010100010001010111100101000010001122121211112122222221222112121221121122111212221221111111121222112212211111111111111111111111111", "positions_angstrom": [[9.322, 2.283, 10.435], [0.514, 7.755, 7.839], [7.578, 5.099, 5.878], [5.448, 2.96, 7.232], [0.184, 0.019, 10.696], [6.96, 9.418, 5.66], [8.586, 6.715, 11.899], [8.229, 2.984, 11.416], [2.549, 0.641, 9.239], [1.35, 4.02, 5.293], [1.616, 9.884, 12.828], [0.034, 3.964, 6.278], [1.263, 1.659, 9.165], [4.36, 9.936, 12.592], [3.249, 5.728, 5.523], [6.077, 6.374, 8.131], [7.47, 6.648, 5.304], [9.793, 6.036, 9.577], [10.301, 1.236, 9.761], [3.808, 7.034, 6.288], [5.695, 4.585, 10.447], [6.925, 3.541, 10.587], [5.039, 7.69, 5.459], [7.691, 9.166, 15.252], [0.668, 5.76, 11.775], [6.984, 9.898, 12.137], [8.08, 9.334, 9.887], [4.582, 6.415, 12.613], [6.71, 7.757, 7.564], [0.316, 5.029, 7.469], [6.758, 9.823, 9.225], [2.944, 0.224, 12.408], [4.504, 6.445, 7.662], [2.979, 3.756, 7.364], [7.8, 1.995, 12.58], [2.909, 0.426, 10.792], [9.094, 4.303, 11.781], [4.164, 3.02, 8.189], [9.66, 5.684, 11.175], [9.506, 9.118, 12.378], [4.05, 3.232, 5.041], [1.888, 6.182, 9.456], [5.555, 2.891, 5.625], [0.465, 9.376, 11.798], [9.461, 0.794, 8.472], [3.743, 1.508, 8.597], [9.966, 0.881, 6.942], [5.447, 9.536, 10.092], [0.534, 10.145, 6.629], [2.902, 4.169, 5.773], [2.411, 9.718, 8.369], [6.136, 5.996, 9.685], [6.595, 4.036, 5.113], [5.154, 5.055, 11.894], [0.008, 2.388, 6.665], [7.908, 7.323, 18.432], [5.505, 7.656, 12.035], [3.126, 6.64, 11.903], [1.156, 8.163, 10.968], [0.559, 6.25, 8.48], [9.084, 4.483, 5.712], [5.539, 9.237, 11.77], [1.488, 8.949, 7.283], [4.56, 3.864, 9.524], [8.576, 0.774, 6.132], [6.12, 1.372, 5.45], [6.996, 5.216, 7.413], [7.029, 0.372, 6.386], [1.785, 6.677, 11.037], [2.605, 8.134, 6.397], [6.599, 0.377, 8.011], [6.583, 7.89, 5.94], [1.829, 1.852, 18.375], [2.982, 9.061, 20.358], [6.492, 5.554, 23.951], [1.573, 0.306, 22.145], [4.272, 3.779, 19.835], [2.684, 9.053, 22.427], [8.203, 3.805, 18.399], [9.35, 3.804, 21.947], [1.431, 3.667, 14.778], [1.866, 5.561, 18.266], [2.923, 5.524, 20.227], [9.53, 3.826, 19.862], [4.05, 2.056, 23.916], [1.648, 9.116, 18.759], [0.098, 0.303, 23.532], [4.103, 0.307, 21.951], [9.299, 2.056, 23.907], [2.687, 2.056, 22.436], [7.934, 5.553, 22.423], [9.297, 5.559, 23.903], [6.494, 9.049, 23.952], [2.97, 1.98, 20.212], [1.241, 2.054, 23.959], [5.349, 0.3, 23.536], [4.101, 3.803, 21.952], [0.16, 5.501, 19.434], [0.493, 0.244, 18.262], [6.82, 3.802, 22.144], [4.278, 7.222, 19.788], [5.348, 7.301, 23.53], [6.777, 2.737, 16.069], [5.348, 3.802, 23.537], [7.936, 2.053, 22.429], [8.224, 5.579, 20.304], [0.423, 3.105, 17.273], [1.571, 3.804, 22.146], [5.455, 8.888, 19.724], [3.802, 8.221, 16.062], [9.348, 7.303, 21.94], [6.82, 0.302, 22.142], [0.362, 5.616, 16.605], [4.622, 6.369, 14.227], [6.864, 2.119, 18.646], [0.096, 3.804, 23.535], [6.979, 9.28, 18.407], [2.684, 5.556, 22.43], [1.24, 5.556, 23.953], [9.352, 0.308, 21.945], [4.188, 3.369, 15.027], [4.098, 7.301, 21.946], [6.493, 2.05, 23.956], [4.387, 0.283, 19.837], [6.691, 9.01, 16.479], [0.133, 7.768, 17.935], [9.606, 0.366, 19.79], [5.479, 5.592, 20.1], [9.176, 3.616, 15.242], [2.99, 1.53, 13.34], [2.997, 0.151, 18.392], [0.095, 7.303, 23.527], [8.228, 9.119, 20.231], [1.567, 7.304, 22.135], [4.051, 9.052, 23.902], [7.934, 9.053, 22.422], [6.845, 5.496, 18.555], [5.495, 2.073, 20.176], [6.818, 7.303, 22.134], [1.242, 9.051, 23.952], [9.426, 7.351, 19.762], [9.3, 9.054, 23.897], [4.049, 5.556, 23.907], [8.206, 2.054, 20.305], [3.005, 5.758, 16.494], [7.258, 5.326, 16.467], [8.173, 6.506, 13.62], [1.179, 8.076, 15.519], [5.726, 0.456, 18.294], [9.181, 8.734, 15.815], [5.24, 6.673, 17.758], [2.877, 2.502, 14.874], [7.34, 7.884, 14.204], [2.759, 3.765, 18.398], [7.515, 0.615, 13.16], [2.694, 7.371, 18.501], [7.454, 4.056, 15.419], [0.205, 4.019, 15.906], [8.3, 9.276, 11.473], [7.254, 5.048, 13.836], [2.528, 1.746, 16.339], [9.528, 6.439, 14.569], [8.23, 0.421, 18.323], [4.319, 6.733, 16.068], [0.224, 9.016, 20.154], [5.644, 3.765, 18.334], [10.367, 7.502, 16.14], [0.252, 2.218, 19.788], [7.697, 0.065, 14.534]]}, "structure_after_r2SCAN": {"cell_angstrom": [10.5, 10.5, 29.0], "elements": "O O Si O O O O Si Si O O Si O O O Si O O Si Si Si O O Si O O O Si O O Si Si O O O O O Si Si O O O Si Si O O Si O O Si O O O O O O O O O Si O Si Si O O O O Si Si O O Si Hf O O O Hf Hf O O O Hf O Hf O Hf Hf O O Hf Hf O O O O Hf O O O O Hf Hf O Hf Hf O O O O O O O O O Hf Hf Hf Hf O O O O O Hf O O Hf O O O O Hf O O O Hf Hf O O O Hf O O O O O V O O O O V O O Be O V V Be O O O O V O O V O O", "tags": "1000101110101100011011011111001100111011010100010001010111100101000010001122121211112122222221222112121221121122111212221221111111121222112212211111111111111111111111111", "positions_angstrom": [[9.408, 2.664, 10.135], [0.514, 7.755, 7.839], [7.578, 5.099, 5.878], [5.448, 2.96, 7.232], [0.041, 0.384, 10.904], [6.96, 9.418, 5.66], [8.352, 6.915, 11.636], [8.294, 3.13, 11.243], [2.543, 0.642, 9.201], [1.35, 4.02, 5.293], [1.62, 9.982, 12.808], [0.034, 3.964, 6.278], [1.263, 1.647, 9.078], [4.381, 9.965, 12.509], [3.249, 5.728, 5.523], [6.077, 6.374, 8.131], [7.47, 6.648, 5.304], [9.739, 6.087, 9.49], [10.285, 1.399, 9.718], [3.808, 7.034, 6.288], [5.632, 4.636, 10.429], [6.899, 3.654, 10.566], [5.039, 7.69, 5.459], [7.649, 9.276, 14.999], [0.49, 6.154, 11.765], [7.026, 9.835, 11.958], [8.09, 9.157, 9.752], [4.475, 6.516, 12.495], [6.71, 7.757, 7.564], [0.316, 5.029, 7.469], [6.778, 9.74, 9.155], [2.968, 0.266, 12.349], [4.504, 6.445, 7.662], [2.979, 3.756, 7.364], [7.974, 1.958, 12.252], [2.867, 0.416, 10.741], [9.047, 4.495, 11.743], [4.164, 3.02, 8.189], [9.544, 5.887, 11.093], [9.538, 9.07, 12.27], [4.05, 3.232, 5.041], [1.844, 6.243, 9.492], [5.555, 2.891, 5.625], [0.448, 9.561, 11.752], [9.461, 0.794, 8.472], [3.743, 1.508, 8.597], [9.966, 0.881, 6.942], [5.431, 9.53, 9.989], [0.534, 10.145, 6.629], [2.902, 4.169, 5.773], [2.411, 9.718, 8.369], [6.113, 6.032, 9.68], [6.595, 4.036, 5.113], [4.944, 5.112, 11.803], [0.008, 2.388, 6.665], [7.859, 7.497, 18.063], [5.466, 7.668, 11.877], [3.008, 6.846, 11.882], [1.182, 8.458, 10.777], [0.559, 6.25, 8.48], [9.084, 4.483, 5.712], [5.537, 9.253, 11.659], [1.488, 8.949, 7.283], [4.536, 3.879, 9.503], [8.576, 0.774, 6.132], [6.12, 1.372, 5.45], [6.996, 5.216, 7.413], [7.029, 0.372, 6.386], [1.689, 6.93, 10.994], [2.605, 8.134, 6.397], [6.599, 0.377, 8.011], [6.583, 7.89, 5.94], [1.742, 2.028, 18.016], [2.891, 9.278, 19.99], [6.405, 5.746, 23.581], [1.486, 0.498, 21.775], [4.158, 3.975, 19.464], [2.597, 9.245, 22.057], [8.11, 4.003, 18.034], [9.263, 3.996, 21.576], [1.335, 3.772, 14.407], [1.753, 5.797, 17.958], [2.836, 5.727, 19.866], [9.417, 3.996, 19.513], [3.963, 2.248, 23.545], [1.585, 9.3, 18.392], [0.01, 0.495, 23.162], [4.016, 0.499, 21.581], [9.211, 2.248, 23.536], [2.6, 2.248, 22.066], [7.847, 5.745, 22.053], [9.21, 5.751, 23.532], [6.406, 9.241, 23.581], [2.873, 2.166, 19.841], [1.154, 2.246, 23.589], [5.262, 0.492, 23.166], [4.013, 3.995, 21.582], [0.055, 5.678, 19.115], [0.414, 0.416, 17.901], [6.732, 3.994, 21.774], [4.212, 7.427, 19.464], [5.26, 7.493, 23.159], [6.692, 2.809, 15.892], [5.261, 3.994, 23.167], [7.849, 2.245, 22.059], [8.124, 5.764, 19.94], [0.261, 3.075, 16.8], [1.483, 3.996, 21.776], [5.377, 9.093, 19.41], [3.63, 8.466, 15.786], [9.26, 7.495, 21.57], [6.733, 0.494, 21.772], [0.224, 5.646, 16.293], [4.574, 6.538, 14.092], [6.757, 2.31, 18.238], [0.008, 3.996, 23.164], [6.892, 9.465, 18.091], [2.597, 5.748, 22.059], [1.153, 5.748, 23.583], [9.265, 0.5, 21.574], [4.167, 3.67, 14.672], [4.011, 7.493, 21.575], [6.406, 2.242, 23.585], [4.3, 0.481, 19.472], [6.585, 9.173, 16.168], [0.154, 7.836, 17.56], [9.513, 0.552, 19.412], [5.391, 5.782, 19.763], [9.01, 3.756, 14.85], [3.066, 1.654, 13.137], [2.92, 0.339, 18.009], [0.008, 7.495, 23.156], [8.143, 9.305, 19.861], [1.48, 7.496, 21.764], [3.963, 9.244, 23.532], [7.847, 9.245, 22.051], [6.758, 5.681, 18.237], [5.39, 2.278, 19.776], [6.731, 7.495, 21.764], [1.155, 9.243, 23.581], [9.356, 7.515, 19.401], [9.212, 9.246, 23.527], [3.961, 5.748, 23.537], [8.113, 2.241, 19.921], [2.879, 5.963, 16.196], [7.134, 5.451, 16.135], [7.951, 6.572, 13.388], [1.059, 8.003, 15.027], [5.642, 0.628, 17.937], [9.106, 8.771, 15.558], [5.166, 6.919, 17.453], [2.882, 2.745, 14.562], [7.215, 7.984, 13.984], [2.581, 3.969, 18.062], [7.642, 0.604, 12.858], [2.651, 7.573, 18.172], [7.297, 4.137, 15.153], [0.07, 4.078, 15.517], [8.305, 8.958, 11.361], [7.025, 5.114, 13.566], [2.584, 2.007, 16.029], [9.328, 6.486, 14.288], [8.149, 0.595, 17.945], [4.18, 6.984, 15.845], [0.131, 9.178, 19.752], [5.526, 3.991, 17.971], [10.292, 7.514, 15.797], [0.156, 2.414, 19.392], [7.74, 0.167, 14.274]]}, "run_times": ["melt and quench of 2 cells with the learned potential PET-MAD, 64 runs (169 atoms): 3,076 to 5,686 s each on 4 vCPUs (AMD EPYC, Intel Xeon).", "r²SCAN relaxation, 127 runs (169 atoms): 107 to 1,197 s each on 16 vCPUs (AMD EPYC, Intel Xeon).", "HSE06 single point, 4 runs (169 atoms): 589 to 665 s each on 16 vCPUs (AMD EPYC)."]}